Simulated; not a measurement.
{"formula": "InAlSb2", "space_group": "P-4m2", "property": "Mössbauer parameters", "of": {"nucleus": "121Sb"}, "method": {"name": "r²SCAN+rVV10", "program": "dft", "known_error": "In our tests its isomer shifts missed 16 measured ones by 0.5 mm/s on average, and its quadrupole couplings missed 83 measured ones of various elements, three of them Sb's, by 10% in the median."}, "notes": ["The parameters are for atoms at rest. Velocities are for the γ ray of 37.13 keV. The coupling is eQVzz, for the ground level's tabulated quadrupole moment Q of −543 mb (Stone, IAEA, INDC(NDS)-0833, 2021).", "The isomer shift is against InSb, from the density at the nucleus by a straight line that is fitted to the measured shifts of 16 sites. In our tests that line put InSb itself at +0.47 mm/s, and not at zero. How well it ranks similar crystals hasn't been tested.", "Spin–orbit coupling is left out, which can move the gradients at and beside In and Sb. In our tests it moved some heavy elements' by next to nothing, and Bi's in Bi₂Se₃ by over half.", "The remaining notes are on the crystal's structure and ground state.", "Without spin–orbit coupling, a narrow gap in r²SCAN+rVV10 of a compound of Sb, Te, Hg or Tl can be too wide as well as too narrow.", "With spin–orbit coupling a gap in r²SCAN+rVV10 is usually too narrow, so it needn't be nearer the real one than the gap without."], "values": {"sites": {"Sb": {"isomer_shift_mm_per_s": 0.97, "quadrupole_coupling_mm_per_s": 1.26, "Vzz_1e21_V_per_m2": -2.88, "asymmetry": 0.67, "Vzz_axis": "at right angles to c"}}}, "structure": {"cell": {"a": 4.476, "c": 6.34}, "sites": [["In", "1a", 0, 0, 0], ["Al", "1c", 0.5, 0.5, 0.5], ["Sb", "2g", 0, 0.5, 0.2669]], "relaxed_in": "r²SCAN+rVV10", "starting_structure": "a calculated one from the Materials Project"}, "ground_state": {"method": "r²SCAN+rVV10", "program": "dft", "energy_above_hull_meV_per_atom": 8, "magnetic_order": "none"}, "notes_on_the_results": {"notes": ["By Löwdin's projections, Sb's valence shell holds 1.44 s and 3.57 p electrons, of which the p orbital along the axis of Vzz holds 1.20 electrons, and the two across it 1.19 each on average. These counts move charge from anions to cations, so they compare only between sites with like neighbours, and to about 0.03 electron. In our tests an imbalance of under 0.2 electron followed the gradient poorly. In a few test crystals an s electron was worth about −19 mm/s of shift, and a p electron +1.", "The remaining notes are on the crystal's structure and ground state.", "The crystal lies 8 meV per atom above another structure of this formula, one from Alexandria in space group I-42d."]}, "run_times": {"this_property": ["r²SCAN+rVV10 single point with electric field gradients (4 atoms, 294 k-points): 5 s on 4 vCPUs (AMD EPYC).", "r²SCAN+rVV10 single point (4 atoms, 294 k-points): 7 s on 4 vCPUs (AMD EPYC).", "Together these used 48 vCPU-seconds."]}}